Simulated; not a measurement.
{"formula": "La2AgSi", "space_group": "Amm2", "property": "magnetic moments under pressure", "method": {"name": "r²SCAN, from cells of slightly less and more volume with the shape and atoms relaxed, at 0 K", "program": "dft", "known_error": "In our tests of r²SCAN on three strongly magnetic metals, the net moment's fall with pressure was within 12% of the measured one in two of them, but three times too small in YFe₂, and in 29 crystals whose d ln m/d ln V was 1 or more, another meta-GGA found no magnetic order in half, and typically differed by a factor of two in the rest."}, "caution": "The crystal's structure or ground state is in some doubt; see the notes after the results.", "values": {"log_moment_slope_with_log_volume": -0.09, "hydrostatic_bulk_modulus_GPa": 57.2}, "structure": {"cell": {"a": 4.442, "b": 4.34, "c": 11.519}, "sites": [["La", "2a", 0, 0, 0], ["La", "2b", 0.5, 0, 0.2819], ["Ag", "2a", 0, 0, 0.706], ["Si", "2b", 0.5, 0, 0.5657]], "relaxed_in": "r²SCAN", "starting_structure": "a guess, made by putting other elements into a known structure and scaling its cell"}, "ground_state": {"method": "r²SCAN", "program": "dft", "energy_above_hull_meV_per_atom": 50, "magnetic_order": "ferromagnetic"}, "notes_on_the_results": {"notes": ["With 2% less and more volume (steps of 0.02 in ln V), and the shape and atoms relaxed, in the same magnetic order, the pressure changes by +1.19 and −1.10 GPa, which is a bulk modulus of 57.2 GPa. Each 1% of volume changes a by 0.33%, b by 0.33% and c by 0.34%.", "The integral of the spin density's size, which is 0.21 μB per atom, changes by +0.06% when squeezed and by −0.28% when stretched, so d ln m/d ln V is −0.09. The net moment changes by +0.007 and −0.008 μB per formula unit.", "The remaining notes are on the crystal's structure and ground state.", "DFT often gives a metal weak moments that the real one lacks, so this one's may not be real."]}, "run_times": {"this_property": ["r²SCAN relaxation in a fixed cell, 6 runs (4 atoms, 1,944 k-points, spin-polarised): from 26 s (2 steps) to 3.1 min (4 steps) on 16 vCPUs, summing to 9.5 min."]}}